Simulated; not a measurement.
{"film": "amorphous In–Ga–Zn oxide (In:Ga:Zn = 3:1:1)", "defect": "one added H", "method": "Plane-wave PAW DFT in VASP 6.6.1, with the potentials In_d, Ga_d_GW, Zn, O and H, at 450 eV, in a periodic amorphous cell of about 72 metal atoms, made self-consistent at the one k-point (¼, ¼, ¼). Each run begins with a rough one in PBEsol, which in a charged cell gives a BRMIX warning, as it starts from neutral atoms. Every run is a single point at a structure that r²SCAN relaxed in our DFT code, in a cell that a learned potential had quenched. A defect's structure is a minimum from a search about one site. It needn't be the lowest there, nor its charge the stable one. The cell has one defect for about 100 O, and a uniform background cancels any charge. Its O are matched to the perfect film's by the least movement, which also names any vacant site, and a distance from the defect is from the nearest of that site and its H. The O K edge is the absorption of X-rays by one O's 1s electron, in the dipole approximation, as the mean of three polarisations. The cell is made self-consistent, without spin, with a whole 1s electron or half of one taken from that O and from the cell, in the meta-GGA r²SCAN or LAK. With that density held, the empty levels are found at four special k-points. A line's energy is its level, plus the cost in total energy of the whole hole in the same functional, plus one constant for each method, which puts crystalline ZnO's highest peak at 537.6 eV, the median of seven published spectra, which span 1.1 eV. Lines are Gaussians, 1 eV wide at half height, and there are no vibrations or excitations of a second electron. Everything is for 528 to 548 eV. The edge is where the cross-section first reaches 0.25 Mb, the mean energy is weighted by it, and a peak is a maximum that stands out by 3% of the highest. An initial-state shift is the depth of r²SCAN's 1s level with no hole, less the mean in the perfect cell. For that, the levels of the half of the atoms that lie furthest from the defect are aligned with the perfect cell's. The O is the hydroxyl's, or at a vacancy the one within 4 Å whose level the vacancy changes most, up or down. It's compared with the O at the same site of the perfect film. A film's spectrum would be the mean over all its O. The initial-state shifts aren't corrected for the charged defect's periodic images or background. In, Ga and Zn count as bonded to O within 2.65, 2.35 and 2.5 Å, and to H within 2.45, 2.2 and 2.25, and H to O within 1.3.", "film's_making": "The film is modelled by 8 cubic, periodic and stoichiometric cells of 168 atoms, with no surface and no hydrogen of their own. A learned potential cooled each from a melt, at 10 K/ps from 1,900 to 700 K, at no pressure. r²SCAN relaxed the cells to zero pressure, though a cube keeps a shear stress of about 1 GPa, and aged them: it put a vacancy (neutral, and +2) or a proton at each O, or a hydride beside each metal atom, relaxed, undid that and relaxed again, and kept any form that was over 0.04 eV lower with no O–O or metal–metal bond. A wider search can still find lower ones. A sputtered or ALD film isn't made so, and its structure may differ.", "known_errors": "At three sites in r²SCAN with a whole hole, a 3×3×3 mesh in place of the four k-points changed the cross-section by 1% on average, and moved the edge and peaks by at most 0.1 eV, though a faint peak can come or go. No larger cell was tried, and no second code has repeated a spectrum.", "lab_check": "Six measured peaks of crystalline β-Ga₂O₃, In₂O₃ and Mg(OH)₂ were compared with our nearest ones. On the scale that we had fixed beforehand, from the highest peaks of ZnO and MgO, r²SCAN's with a whole hole were 1.0 eV off on average, or 30% of the peaks' spacing, which misses our bar of 15%. That matched different peaks of MgO, so after seeing the spectra we set the scale here on ZnO alone. On it the miss is 0.5 eV (15%) with a whole hole in either functional, which is no fresh test. Half a hole does as well on the oxides, but gives no separate first peak in the hydroxide. The heights weren't checked, and we found no measured spectrum of a film like these or of a defect.", "series": "O K edges: added H atoms in amorphous In–Ga–Zn oxide (In:Ga:Zn = 3:1:1)", "cell": {"name": "cell 1, site 127", "atoms_with_no_defect": "In42 Ga14 Zn14 O98", "side_Å": 13.01, "film's_density_g/cm³": 6.27}, "charge": "+1", "hydrogen_is": "a hydroxyl", "atoms_within_4_Å_of_the_defect_or_described_below,_by_their_numbers_in_this_cell,_xyz_in_Å": "H 168: 0.00 0.00 0.00; O 102: 0.56 0.79 0.14; O 120: -0.50 -1.95 -0.81; In 37: 0.52 1.51 -2.05; O 115: 0.94 -1.32 2.06; Zn 60: -0.35 -2.41 1.10; O 151: -1.45 1.88 -1.25; In 15: 2.42 -0.05 1.16; Ga 51: 1.23 -1.90 -1.51; In 39: -0.75 2.59 0.73; O 114: 0.64 -0.47 -2.78; Zn 69: -0.59 -0.21 2.84; O 127: 2.75 -1.05 -0.75; Ga 48: -2.68 0.49 -1.59; O 133: -1.88 -1.57 2.14; O 143: -0.79 1.70 2.71; O 118: -3.61 -0.38 -0.24; O 134: 1.79 -3.26 0.03; O 110: 1.31 3.16 1.55; O 148: 1.32 3.31 -1.32; O 137: 3.56 1.47 0.23; Ga 50: 2.45 3.02 0.10; O 122: -2.43 -0.53 -3.06; O 92: 2.37 0.91 3.06", "O": "atom 102", "is": "a hydroxyl's O", "neighbours_(and_how_many_O_each_metal_has)": "In at 2.28 Å (6 O), In at 2.30 Å (6 O), In at 2.31 Å (6 O); H at 0.977 Å", "from_the_defect_Å": 0.98, "in_the_perfect_film": "In at 2.13 Å (6 O), Ga at 2.13 Å (5 O), In at 2.16 Å (6 O), In at 2.17 Å (6 O)", "moved_from_there_Å": 0.61, "initial-state_shift_in_r²SCAN_eV": 1.38, "of_which_the_change_from_the_perfect_film_eV": 1.28, "absorption_in_the_perfect_film": {"cross-section_in_Mb_at_every_0.5_eV_from_528_eV": {"r²SCAN, whole hole": "0.00 0.00 0.00 0.00 0.00 0.02 0.07 0.17 0.34 0.56 0.81 0.97 0.97 0.90 0.76 0.60 0.51 0.56 0.67 0.73 0.75 0.80 0.82 0.70 0.65 0.68 0.63 0.53 0.45 0.40 0.36 0.35 0.36 0.32 0.26 0.22 0.23 0.25 0.27 0.31 0.35", "r²SCAN, half a hole": "0.00 0.00 0.00 0.00 0.02 0.05 0.12 0.24 0.39 0.57 0.81 0.94 0.96 0.95 0.88 0.68 0.57 0.65 0.77 0.84 0.92 0.99 0.93 0.83 0.86 0.89 0.80 0.68 0.60 0.53 0.50 0.48 0.43 0.35 0.28 0.27 0.29 0.29 0.32 0.36 0.37", "LAK, whole hole": "0.00 0.00 0.00 0.00 0.01 0.03 0.08 0.18 0.34 0.54 0.76 0.92 0.94 0.90 0.76 0.60 0.51 0.55 0.65 0.72 0.72 0.77 0.78 0.66 0.60 0.64 0.61 0.52 0.45 0.40 0.36 0.36 0.36 0.32 0.25 0.22 0.23 0.25 0.27 0.31 0.35"}, "peaks_in_eV_(and_Mb)": {"r²SCAN, whole hole": "533.7 (0.98), 538.8 (0.83), 540.5 (0.68)", "r²SCAN, half a hole": "534.1 (0.96), 538.5 (0.99), 540.3 (0.90)", "LAK, whole hole": "533.8 (0.94), 538.8 (0.79), 540.6 (0.64)"}, "edge_eV": {"r²SCAN, whole hole": 531.77, "r²SCAN, half a hole": 531.55, "LAK, whole hole": 531.74}, "mean_energy_eV": {"r²SCAN, whole hole": 538.34, "r²SCAN, half a hole": 538.55, "LAK, whole hole": 538.35}}, "absorption_with_the_defect": {"cross-section_in_Mb_at_every_0.5_eV_from_528_eV": {"r²SCAN, whole hole": "0.00 0.00 0.00 0.00 0.00 0.00 0.00 0.00 0.01 0.05 0.13 0.27 0.54 0.96 1.44 1.55 1.20 0.84 0.69 0.66 0.70 0.86 0.92 0.77 0.71 0.72 0.69 0.61 0.55 0.48 0.42 0.38 0.36 0.37 0.37 0.34 0.36 0.35 0.30 0.28 0.30", "r²SCAN, half a hole": "0.00 0.00 0.00 0.00 0.00 0.00 0.00 0.00 0.02 0.06 0.14 0.27 0.45 0.71 0.96 1.04 1.05 0.98 0.84 0.73 0.77 0.96 1.08 1.06 1.03 0.98 0.91 0.86 0.77 0.64 0.54 0.49 0.49 0.50 0.45 0.44 0.43 0.38 0.33 0.34 0.36", "LAK, whole hole": "0.00 0.00 0.00 0.00 0.00 0.00 0.00 0.00 0.01 0.06 0.14 0.26 0.49 0.89 1.42 1.63 1.27 0.87 0.68 0.64 0.65 0.79 0.90 0.77 0.66 0.68 0.67 0.60 0.54 0.49 0.43 0.39 0.36 0.36 0.38 0.34 0.33 0.35 0.31 0.27 0.28"}, "peaks_in_eV_(and_Mb)": {"r²SCAN, whole hole": "535.3 (1.58), 538.8 (0.93)", "r²SCAN, half a hole": "535.9 (1.05), 539.1 (1.08)", "LAK, whole hole": "535.4 (1.64), 539.0 (0.90)"}, "edge_eV": {"r²SCAN, whole hole": 533.44, "r²SCAN, half a hole": 533.44, "LAK, whole hole": 533.47}, "mean_energy_eV": {"r²SCAN, whole hole": 539.07, "r²SCAN, half a hole": 539.69, "LAK, whole hole": 539.07}}, "change_from_the_perfect_film_eV": {"edge": {"r²SCAN, whole hole": 1.67, "r²SCAN, half a hole": 1.89, "LAK, whole hole": 1.73}, "mean energy": {"r²SCAN, whole hole": 0.73, "r²SCAN, half a hole": 1.14, "LAK, whole hole": 0.72}}, "run_times": ["r²SCAN ground state, with core levels and field gradients, in VASP, 2 runs (168 to 169 atoms): 529 to 826 s each on 16 vCPUs (AMD EPYC, Intel Xeon).", "r²SCAN single point with a core hole, and its absorption at that density, in VASP, 2 runs (168 to 169 atoms): 1,751 to 2,809 s each on 16 vCPUs (AMD EPYC).", "r²SCAN single point with half a core hole, and its absorption at that density, in VASP, 2 runs (168 to 169 atoms): 2,352 to 2,693 s each on 16 vCPUs (AMD EPYC).", "LAK single point with a core hole, and its absorption at that density, in VASP, 2 runs (168 to 169 atoms): 2,932 to 3,007 s each on 16 vCPUs (AMD EPYC, Intel Xeon).", "LAK ground state, with core levels and field gradients, in VASP, 2 runs (168 to 169 atoms): 619 to 913 s each on 16 vCPUs (Intel Xeon)."]}